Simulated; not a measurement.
{"formula": "NiCr2V3(PO4)6", "space_group": "P1", "property": "band gap", "method": {"name": "HSE06, without phonons or spin–orbit coupling", "program": "dft", "known_error": "In our tests on 44 magnetic insulators of 3d metals, HSE06 missed the measured gap, mostly an edge of absorption, by 0.7 eV on average, and was usually too wide."}, "notes": ["The least direct gap is taken within one spin.", "HSE06 can hold up moments and open a false gap in a compound that is really a metal, as many with one d electron or a mixed valence are.", "Coordinates of k are in the reciprocal axes of the conventional cell.", "The remaining notes are on the crystal's structure and ground state.", "r²SCAN+U can choose the wrong magnetic order, or give one to a crystal that really has none.", "With a U, an order of the d orbitals can distort a crystal far more than it really does."], "caution": "The crystal's structure or ground state is in some doubt; see the notes after the results.", "structure": {"cell": {"a": 8.264, "b": 8.266, "c": 8.273, "alpha": 62.32, "beta": 62.14, "gamma": 62.16}, "sites": [["Ni", "1a", 0, 0, 0], ["Cr", "1a", 0.1427, 0.1428, 0.1423], ["Cr", "1a", 0.6409, 0.6389, 0.6417], ["V", "1a", 0.2819, 0.2854, 0.2822], ["V", "1a", 0.4968, 0.4951, 0.4983], ["V", "1a", 0.7828, 0.7819, 0.7875], ["P", "1a", 0.0957, 0.6899, 0.3907], ["P", "1a", 0.1887, 0.5972, 0.8915], ["P", "1a", 0.391, 0.0951, 0.6904], ["P", "1a", 0.598, 0.8913, 0.1914], ["P", "1a", 0.6887, 0.3885, 0.096], ["P", "1a", 0.893, 0.189, 0.5987], ["O", "1a", 0.0336, 0.6378, 0.8169], ["O", "1a", 0.0468, 0.2056, 0.3908], ["O", "1a", 0.089, 0.8921, 0.2443], ["O", "1a", 0.1406, 0.5363, 0.3129], ["O", "1a", 0.1624, 0.7491, 0.9578], ["O", "1a", 0.2031, 0.3906, 0.0432], ["O", "1a", 0.2441, 0.088, 0.8934], ["O", "1a", 0.2542, 0.6345, 0.4734], ["O", "1a", 0.3185, 0.138, 0.5356], ["O", "1a", 0.3917, 0.045, 0.2036], ["O", "1a", 0.3967, 0.5709, 0.7332], ["O", "1a", 0.4736, 0.2537, 0.6371], ["O", "1a", 0.5344, 0.3133, 0.1383], ["O", "1a", 0.5481, 0.891, 0.7043], ["O", "1a", 0.5708, 0.7325, 0.398], ["O", "1a", 0.633, 0.4717, 0.2544], ["O", "1a", 0.6417, 0.8145, 0.0364], ["O", "1a", 0.7001, 0.5438, 0.893], ["O", "1a", 0.734, 0.3971, 0.5708], ["O", "1a", 0.75, 0.9565, 0.1666], ["O", "1a", 0.8198, 0.0342, 0.6393], ["O", "1a", 0.8918, 0.2421, 0.0898], ["O", "1a", 0.8927, 0.6994, 0.5476], ["O", "1a", 0.9588, 0.1659, 0.7494]], "relaxed_in": "r²SCAN+U (U = 2.4 eV on Ni, 1 eV on Cr and 1 eV on V)", "starting_structure": "a calculated one from the Materials Project"}, "values": {"band_gap_eV": 1.78, "gap_type": "indirect, but nearly direct", "valence_top_at": "zone-boundary point k = (0.5, 0, 0.5)", "conduction_bottom_at": "zone-boundary point k = (0.5, 0.5, 0.5)", "least_direct_gap_eV": 1.79, "least_direct_gap_at": "zone-boundary point k = (0.5, 0, 0.5)", "sizes_of_the_largest_moments_within_atomic_spheres_μB": {"Cr": 2.55, "Ni": 1.73, "V": 1.49}}, "ground_state": {"method": "r²SCAN+U", "program": "dft", "energy_above_hull_meV_per_atom": 69, "band_gap_eV": 0.51, "magnetic_order": "ferrimagnetic", "kind_of_order_is_decided_in_this_method": false}, "notes_on_the_results": {"notes": ["Both edges belong to the minority spin.", "The remaining notes are on the crystal's structure and ground state.", "The crystal's structure is within 0.1 Å of space group R3.", "The crystal's relaxation began in space group R3 with 36 atoms in the primitive cell, and didn't keep that symmetry.", "The magnetic order is undecided, since the lowest states are too close to rank with confidence."]}, "run_times": {"this_property": ["HSE06 single point with band energies (36 atoms, 3×3×3 k-mesh, bands at 11 k-points, spin-polarised): 7.0 min on 16 vCPUs (AMD EPYC)."]}}